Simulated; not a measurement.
{"what": "The passage of one Ag atom through monolayer 1H-MoS₂ with a 21.8° tilt boundary of pentagons and heptagons, with Mo–Mo bonds.", "series": ["Metals through monolayer 1H-MoS₂ with a 21.8° tilt boundary of pentagons and heptagons, with Mo–Mo bonds (the metal changes)", "Ag through openings in monolayer 1H-MoS₂ (the opening changes)"], "method": "Plane-wave PAW DFT in our DFT code, with a smooth cutoff about 450 eV, Gaussian smearing of 0.01 eV, a dipole correction and a search for lower electronic states at each minimum and top. Structures, and every value that names no other method, are from r²SCAN+rVV10 on Γ alone, at its own lattice constant. The values of HSE06+rVV10, rev-vdW-DF2, RPBE are single points at those structures, and not their own minima or saddles. HSE06's rVV10 has our DFT code's own fitted damping. RPBE has no dispersion. Each value under energies includes the change that r²SCAN+rVV10 gave on a Γ-centred 3×3 k-mesh. The periodic cell is neutral, with one guest, and the sheet free-standing, with no substrate, metal film or field. Energies are static, with no zero-point or thermal terms, and with collinear spin and no spin–orbit coupling.", "search": "The learned potential PET-MAD-S 1.6 proposed the structures: it dropped the atom on up to ten spots of each face (or of one, where they're alike) and put it at 16 random places in the sheet, all within 2.6 Å of the defect's middle, and relaxed 7 ways through, of which 1 had its minima relaxed in DFT. The minima and tops given here were then relaxed in r²SCAN+rVV10, with every atom free and the cell fixed, the tops by a climbing elastic band. The atom was also dropped into the widest channel in r²SCAN+rVV10 itself. The path is the lowest over all those hops, which may be joined through copies by symmetry. Hops that looked far lower than the highest weren't climbed. No path was tried on which the atom stays behind in place of one of the sheet's, so a lower route may exist.", "lab_check": "The barriers are unchecked, as we found no measured one for a metal's passage through a known opening. Against related measurements, mostly on supported sheets or bulk crystals, r²SCAN+rVV10 missed two of our marks. Taking a top under the free atom's energy plus 0.3 eV as passable, it gave 4 of 5 reported outcomes (3 of them inferred with DFT's help), but not the only one that was blocked, Au at bilayer silica. For K on graphene it gave a binding 46% (0.46 eV) stronger, and a height just over 7% lower, than those on graphite, against marks of 25% and 7%. It met our marks on 6 bond lengths in graphene's holes (1.2% off on average; 4 are EXAFS fits of N-doped carbon powders) and on adatoms' sites and magnetism (5 of 6 right, but not Co's site).", "known_errors": "The search can miss a lower path or minimum. A second one, with other random starts and twice the effort, moved 5 of 58 random cases' barriers by over 0.1 eV: one down by 0.4 eV (53%), and four up by 8 to 14%. Another learned potential led DFT to a barrier over 0.1 eV lower in 2 of 27 (by 4 to 5%), and to such a deeper minimum in 1 of 28 (by 7% of its binding). Cells about twice as large moved 10 barriers by 0.05 eV on average (1.5% of their mean, but 45% of the smallest), and their binding energies by up to 7%, though the cases that depend most on the k-mesh weren't among them. In 4 cases VASP, on the same structures, differed by up to 0.02 eV in the barrier (at most 8%) and up to 0.13 eV in the binding energy (29% of that one).", "definitions": "A minimum counts if the guest has pulled none of the sheet's atoms from its place and lies within 3.4 Å of the defect's axis, or else only where no other was found. A landing is the lowest such one that an atom dropped from that side relaxed into, which can lie within the sheet, or at which the proposed paths stopped at over 2.1 Å from the middle on that side, if the way from there has the same top. A barrier is the path's top over that landing, so it leaves out the energy to get away again afterwards. The binding energy is the free atom's and the empty sheet's, less that of the deepest minimum that counts, which needn't lie on the path. A height is over the sheet's middle plane, as that lies about the atom. The solid metal is fcc Ag.", "empty_sheet": {"cell": "Mo40S80", "unstrained_lattice_constant_A": 3.172, "faces_are_alike": true, "widest_straight_channel_radius_to_the_nuclei_A": 2.07, "cell_moment_muB": {"r²SCAN+rVV10": 0.0, "HSE06+rVV10": 0.0, "rev-vdW-DF2": 0.0, "RPBE": 0.0}, "highest_filled_and_lowest_empty_level_from_the_upper_vacuum_eV": {"r²SCAN+rVV10": [-5.43, -5.31], "HSE06+rVV10": [-5.77, -5.17]}, "about": "The cell holds two opposed boundaries, 10.5 Å apart, and its sides were relaxed before the guest came. The second has the other element's like bonds, and the levels can be its."}, "free_atom_moment_muB": {"r²SCAN+rVV10": 1.0, "HSE06+rVV10": 1.0, "rev-vdW-DF2": 1.0, "RPBE": 1.0}, "energies": {"barrier_from_above_eV": {"r²SCAN+rVV10": 2.76, "HSE06+rVV10": 2.74, "rev-vdW-DF2": 2.64, "RPBE": 3.07}, "binding_energy_eV": {"r²SCAN+rVV10": 2.49, "HSE06+rVV10": 2.53, "rev-vdW-DF2": 2.08, "RPBE": 1.33}, "top_over_the_free_atom_eV": {"r²SCAN+rVV10": 0.26, "HSE06+rVV10": 0.21, "rev-vdW-DF2": 0.56, "RPBE": 1.74}, "deepest_minimum_over_the_solid_metal_eV": {"r²SCAN+rVV10": 0.67}, "top_over_the_solid_metal_eV": {"r²SCAN+rVV10": 3.43}, "deepest_minimum_over_an_adatom_on_the_perfect_sheet_eV": {"r²SCAN+rVV10": -1.63, "HSE06+rVV10": -1.81, "rev-vdW-DF2": -1.37, "RPBE": -1.18}, "top_over_an_adatom_on_the_perfect_sheet_eV": {"r²SCAN+rVV10": 1.13, "HSE06+rVV10": 0.93, "rev-vdW-DF2": 1.27, "RPBE": 1.89}}, "agreement": {"barrier_from_above": "The 4 functionals span 0.43 eV (16% of r²SCAN+rVV10's value), and agree on the sign.", "binding_energy": "The 4 functionals span 1.20 eV (48% of r²SCAN+rVV10's value), and agree on the sign.", "top_over_the_free_atom": "The 4 functionals span 1.53 eV (588% of r²SCAN+rVV10's value), and agree on the sign."}, "rates": {"about": "log₁₀ of the passages a second of an atom at the upper landing, by Arrhenius's law with an assumed, and not calculated, attempt frequency of 10¹³ per second. It leaves out getting away on the far side, and the atom's leaving by easier ways.", "at_100_C": {"r²SCAN+rVV10": -24.3, "HSE06+rVV10": -24.0, "rev-vdW-DF2": -22.7, "RPBE": -28.5, "spread_in_decades": 5.8}, "at_400_C": {"r²SCAN+rVV10": -7.7, "HSE06+rVV10": -7.5, "rev-vdW-DF2": -6.8, "RPBE": -10.0, "spread_in_decades": 3.2}}, "landing_from_above": {"height_A": 2.43, "nearest_neighbours_A": {"S": [2.6, 2.6], "Mo": [2.85, 2.85]}, "guest_hirshfeld_moment_muB": 0.0, "guest_bader_charge_e": 0.39, "largest_move_of_a_sheet_atom_A": 0.16, "cell_moment_muB": {"r²SCAN+rVV10": 1.0, "HSE06+rVV10": 1.0, "rev-vdW-DF2": 1.0, "RPBE": 1.0}, "highest_filled_and_lowest_empty_level_from_the_upper_vacuum_eV": {"r²SCAN+rVV10": [-5.29, -5.14], "HSE06+rVV10": [-5.62, -5.0]}}, "top_of_the_path": {"height_A": -0.0, "nearest_neighbours_A": {"Mo": [2.49, 2.49, 2.52, 2.53], "S": [2.51, 2.51]}, "guest_hirshfeld_moment_muB": 0.03, "guest_bader_charge_e": 0.06, "largest_move_of_a_sheet_atom_A": 0.33, "cell_moment_muB": {"r²SCAN+rVV10": 1.0, "HSE06+rVV10": 1.0, "rev-vdW-DF2": 1.0, "RPBE": 1.0}, "highest_filled_and_lowest_empty_level_from_the_upper_vacuum_eV": {"r²SCAN+rVV10": [-5.48, -5.28], "HSE06+rVV10": [-5.8, -5.15]}, "energy_of_bending_the_sheet_alone_eV": 1.88}, "path": {"about": "From above to below, in r²SCAN+rVV10, without the finer mesh. Energies count from the landing from above, and the images' include the smearing's entropy.", "steps": [{"minimum_eV": 0.0, "height_A": 2.43, "nearest_neighbours_A": {"S": [2.6, 2.6], "Mo": [2.85, 2.85]}}, {"hop": "climbed", "top_eV": 2.75, "images_height_A": [2.43, 2.09, 1.53, 0.83, -0.0, -0.69, -1.54, -2.12, -2.45], "images_eV": [0.0, 0.15, 0.6, 1.53, 2.75, 1.79, 0.58, 0.16, 0.01], "images_cell_moment_muB": [1.0, 1.0, 1.0, 1.0, 1.0, 1.0, 1.0, 3.0, 3.0]}, {"minimum_eV": 0.0, "height_A": -2.43, "nearest_neighbours_A": {"S": [2.6, 2.6], "Mo": [2.85, 2.85]}}], "crosses_this_far_from_the_axis_A": 0.0}, "structures": {"about": "Cartesian positions in Å, from r²SCAN+rVV10, of the guest and of 24 of the sheet's atoms about its way.", "cell": [[16.932, 0.0, 0.0], [0.0, 20.971, 0.0], [0.0, 0.0, 17.0]], "empty": ["Mo 1.95 1.17 0.00", "S 0.56 2.29 1.57", "S 0.56 2.29 -1.57", "S -2.35 -3.32 1.53", "S -2.35 -3.32 -1.53", "S -4.81 -1.44 -1.61", "Mo -1.20 -1.83 0.00", "S -4.81 1.44 -1.61", "Mo -1.20 1.83 0.00", "S -2.35 3.32 1.53", "S -2.35 3.32 -1.53", "Mo -3.78 0.00 0.00", "S -1.87 0.00 1.51", "S -1.87 0.00 -1.51", "Mo 1.17 4.10 0.00", "S 3.65 1.44 1.61", "S 3.65 1.44 -1.61", "Mo 1.17 -4.10 0.00", "Mo 1.95 -1.17 0.00", "S 0.56 -2.29 1.58", "S 0.56 -2.29 -1.57", "S 3.65 -1.44 1.61", "S 3.65 -1.44 -1.61", "Mo 4.69 0.00 0.00"], "landing_from_above": ["Ag 0.94 0.00 2.50", "Mo 1.89 1.20 0.10", "S 0.52 2.43 1.65", "S 0.57 2.32 -1.52", "S -2.38 -3.38 1.56", "S -2.36 -3.35 -1.53", "S -4.78 -1.43 -1.59", "Mo -1.20 -1.91 0.04", "S -4.78 1.43 -1.59", "Mo -1.20 1.91 0.04", "S -2.38 3.38 1.56", "S -2.36 3.35 -1.53", "Mo -3.75 0.00 0.04", "S -1.80 0.00 1.52", "S -1.79 0.00 -1.43", "Mo 1.18 4.14 0.02", "S 3.66 1.48 1.67", "S 3.60 1.43 -1.53", "Mo 1.18 -4.14 0.02", "Mo 1.89 -1.20 0.10", "S 0.52 -2.43 1.65", "S 0.57 -2.32 -1.52", "S 3.66 -1.48 1.67", "S 3.60 -1.43 -1.53", "Mo 4.66 0.00 0.07"], "top_of_the_path": ["Ag -0.04 0.00 0.00", "Mo 2.16 1.22 0.00", "S 0.55 2.36 1.53", "S 0.55 2.36 -1.53", "S -2.45 -3.47 1.60", "S -2.45 -3.47 -1.60", "S -4.86 -1.46 -1.61", "Mo -1.40 -2.09 0.00", "S -4.85 1.46 -1.61", "Mo -1.39 2.09 0.00", "S -2.45 3.47 1.59", "S -2.45 3.47 -1.59", "Mo -3.87 0.00 0.00", "S -2.02 0.00 1.54", "S -2.02 -0.01 -1.54", "Mo 1.17 4.13 0.00", "S 3.78 1.46 1.64", "S 3.78 1.46 -1.64", "Mo 1.18 -4.13 0.00", "Mo 2.18 -1.22 0.00", "S 0.55 -2.36 1.53", "S 0.55 -2.36 -1.53", "S 3.78 -1.45 1.64", "S 3.78 -1.45 -1.64", "Mo 4.80 0.00 0.00"]}, "run_times": ["relaxation with r²SCAN+rVV10 in our DFT code (3 atoms): 6 s on 8 vCPUs (AMD EPYC).", "starting structures, relaxed by the learned potential PET-MAD-S 1.6 (120 atoms): 82 s on 4 vCPUs (AMD EPYC).", "relaxation with r²SCAN+rVV10 in our DFT code (120 atoms): 46 s on 16 vCPUs (AMD EPYC).", "r²SCAN+rVV10 relaxations in our DFT code, with searches for lower electronic states, 7 runs (120 to 121 atoms): 256 to 1,478 s each on 16 vCPUs (AMD EPYC).", "a search for resting places and paths, by the learned potential PET-MAD-S 1.6 (121 atoms): 1,245 s on 8 vCPUs (AMD EPYC).", "r²SCAN+rVV10 climbing elastic band in our DFT code, with a search for lower electronic states at its top (121 atoms): 4,641 s on 16 vCPUs (AMD EPYC).", "single points in our DFT code, with searches for lower electronic states, by r²SCAN+rVV10, rev-vdW-DF2, RPBE, 4 runs (1 to 121 atoms): 30 to 2,773 s each on 16 vCPUs (AMD EPYC).", "HSE06+rVV10 single point in our DFT code, started from r²SCAN+rVV10's, with searches for lower electronic states, 3 runs (120 to 121 atoms): 126 to 193 s each on one H200.", "single points in our DFT code, with searches for lower electronic states, by r²SCAN+rVV10 (120 atoms): 1,668 s on 16 vCPUs (AMD EPYC).", "HSE06+rVV10 single point in our DFT code, started from r²SCAN+rVV10's, with searches for lower electronic states (1 atoms): 14 s on one H100.", "r²SCAN+rVV10 relaxation of the solid metal in our DFT code (1 atoms): 7 s on 8 vCPUs (AMD EPYC)."]}